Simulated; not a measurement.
{"formula": "Li5S2Cl", "space_group": "P2_1/c", "property": "orbital make-up of the electronic states", "method": {"name": "r²SCAN, with Löwdin's projections of the states", "program": "our DFT code", "known_error": "In our tests on 61 crystals, our DFT code and VASP agreed within 0.05 eV on a centre and 1 point on a share nine times in ten, but another choice of orbitals often changes a share by 10 to 60% of itself, and typically moves a centre by 0.1 eV, or by 0.3 for an early metal's d and 0.7 for a metal's p."}, "notes": ["Our DFT code projects the states on free atoms' orbitals, made orthogonal by Löwdin's method, and our own script averages over energy, so counts and shares are approximate.", "A shell's centre is the mean energy of the middle 80% of its filled states, over all its element's atoms, and its marks are the means around their 10% and 90% points. Its count includes its share of the bonds, so a formally empty shell has one too.", "Energies are from the valence-band top, and states are counted down to −17 eV. A shell may have gaps between its marks, so its centre is a mean and needn't be a level. Weight in a distant band can pull a mark far out, and the centre too.", "The shares of the highest filled and the lowest empty state are means over any states that are degenerate with them. Those within 0.3 eV can differ, since a flatter band nearby can outweigh that state.", "The remaining notes are on the crystal's structure and ground state.", "The gap in r²SCAN is typically 20 to 30% too narrow, by our tests."], "caution": "Some of these results are doubtful; see the notes after them.", "values": {"filled_shells": {"S 3p": {"electrons_per_atom": 5.4, "centre_eV": -1.14, "lower_mark_eV": -2.3, "upper_mark_eV": -0.3}, "Cl 3p": {"electrons_per_atom": 5.7, "centre_eV": -3.49, "lower_mark_eV": -3.8, "upper_mark_eV": -2.5}}, "shares_within_0.3_eV_of_the_valence_band_top_percent": {"S 3p": 95, "Cl 3p": 2, "the rest": 3}, "shares_within_0.3_eV_of_the_conduction_band_bottom_percent": {"S 3p": 2, "the rest": 98}, "shares_of_the_highest_filled_state_percent": {"S 3p": 95, "Cl 3p": 2, "the rest": 3}, "shares_of_the_lowest_empty_state_percent": {"the rest": 99}}, "structure": {"cell": {"a": 9.977, "b": 7.819, "c": 6.978, "beta": 105.88}, "sites": [["Li", "4e", 0.0171, 0.1312, 0.1933], ["Li", "4e", 0.2315, 0.1316, 0.652], ["Li", "4e", 0.2427, 0.6148, 0.6481], ["Li", "4e", 0.4063, 0.125, 0.0419], ["Li", "4e", 0.4252, 0.6277, 0.0556], ["S", "4e", 0.1519, 0.1249, 0.9441], ["S", "4e", 0.499, 0.1237, 0.7479], ["Cl", "4e", 0.1764, 0.6295, 0.9546]], "relaxed_in": "r²SCAN", "starting_structure": "a calculated one from the Alexandria database"}, "ground_state": {"method": "r²SCAN", "program": "our DFT code", "energy_above_hull_meV_per_atom": 43, "magnetic_order": "none"}, "notes_on_the_results": {"notes": ["The rest of the states lies in shells that aren't named, such as most elements' outer s, or in no orbital, as between the atoms. At the conduction-band bottom it is so large that the named shells are a poor description. Most metals' empty p shells aren't projected on, so their neighbours' counts and shares take in part of that weight."]}, "run_times": {"this_property": ["Our DFT code, r²SCAN single point with density of states (32 atoms, 48 k-points, 378-point k-mesh for the density of states): 84 s on 16 vCPUs (Intel Xeon)."]}}